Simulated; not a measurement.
{"formula": "Ca6IrAu", "space_group": "P-31c", "property": "plasma frequency and Fermi velocity", "method": {"name": "r²SCAN", "program": "The DFT code and BoltzTraP2 26.3.1", "known_error": "In our tests on 28 metals, its plasma frequencies missed the measured ones by 13% in the median and were mostly too high, most of all in the magnets Fe and FeSn, at 1.7 and 2.6 times the measured."}, "notes": ["BoltzTraP2 interpolated the bands from 896 irreducible k-points. The sums over the Fermi surface are at 300 K, without spin–orbit coupling. The plasma frequency is Drude's, unscreened. All electrons are taken to have one mean free path λ, which isn't calculated. Correlations that make electrons heavier are left out."], "values": {"plasma_frequency_eV": 2.1, "rms_fermi_velocity_1e5_m_per_s": 2.98, "resistivity_times_mean_free_path_1e-16_ohm_m2": 35.9, "lowest_plasma_frequency_eV": 2.08, "highest_plasma_frequency_eV": 2.14, "resistivity_times_mean_free_path_along_best_axis_1e-16_ohm_m2": 32.3, "resistivity_times_mean_free_path_along_worst_axis_1e-16_ohm_m2": 38.0}, "structure": {"cell": {"a": 6.953, "c": 13.498}, "sites": [["Ca", "12i", 0.0004, 0.3228, 0.62], ["Ir", "2b", 0, 0, 0], ["Au", "2c", "1/3", "2/3", 0.25]], "relaxed_in": "r²SCAN", "starting_structure": "a calculated one from the Alexandria database"}, "ground_state": {"method": "r²SCAN", "program": "dft", "energy_above_hull_meV_per_atom": 47, "magnetic_order": "none"}, "notes_on_the_results": {"notes": ["The plasma frequency is 2.08 eV in the ab plane and 2.14 along c, with a root mean square of 2.10. On their own k-mesh, these sums have 0.67 states per eV and atom at the Fermi level.", "The resistivity times λ is 38.0 × 10⁻¹⁶ Ω m² in the ab plane and 32.3 along c, with a harmonic mean of 35.9."]}, "run_times": {"this_property": ["r²SCAN single point with band energies, 9 runs (16 atoms, 108 k-points): from 8 s (bands at 28 k-points) to 90 s (bands at 320 k-points) on 16 vCPUs, summing to 5.9 min.", "BoltzTraP2, band interpolation and Boltzmann transport, 5 runs (16 atoms, 10 bands): from 3 s (28 irreducible k-points) to 9 s (896 irreducible k-points) on 4 vCPUs (AMD EPYC), summing to 22 s.", "Together these used 96 vCPU-minutes."]}}